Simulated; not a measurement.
{"title": "On ZnF₂(101), one Zn atom takes 2 acac in exchange for the surface's halide", "sort": "ligand exchange", "process": "A model of a step in thermal atomic layer etching. Materials and reagents are varied systematically, so this pair needn't be a known or workable etch.", "surface": "ZnF₂(101). The reacting atom is one of the top Zn atoms, chosen for its low coordination. It starts with 5 F as neighbours, of which no F is terminal.", "notation": "Each energy is that of its equation's right side less the left, so it's negative where energy is released. What isn't in square brackets is a gas. acac is acetylacetonate.", "series": [{"series": "On fluorides and fluorinated surfaces, a metal atom takes 2 acac in exchange for the surface's halide", "what_changes": "the surface", "here": "ZnF₂(101)"}, {"series": "On surfaces of ZnF₂, a metal atom takes 2 acac in exchange for the surface's halide", "what_changes": "the face or the site", "here": "ZnF₂(101)"}, {"series": "On ZnF₂(101), one Zn atom takes 2 of an anionic ligand in exchange for the surface's halide", "what_changes": "the ligand", "here": "acac"}, {"series": "On ZnF₂(101), one Zn atom takes one acac after another", "what_changes": "their number", "here": 2}, {"series": "On fluorides and fluorinated surfaces, a metal atom takes as many acac as its valence", "what_changes": "the surface", "here": "ZnF₂(101)"}], "method": {"slab": "The slab was cut from the crystal, at r²SCAN+rVV10's lattice, as a stoichiometric and nonpolar one whose ending the learned potential PET-MAD chose. Both its sides were relaxed in r²SCAN+rVV10 before its lowest atoms were held. For this record DFT relaxed all but the 20 held atoms of the slab's 120 (Zn₄₀F₈₀), in a periodic cell of 10.92 by 12.18 Å at 98° (1.32 nm²) that is 30 Å high.", "dft": "Plane-wave PAW DFT in our DFT code, with a cutoff of 570 eV (around which the plane waves fade out), the Γ point alone, Gaussian smearing of 0.02 eV and a dipole correction. Each gas is one molecule in a box, at the same cutoff. Structures were converged on r²SCAN+rVV10's own forces, to 0.03 eV/Å unless a doubt says otherwise, by our optimiser, in which a learned potential only chooses the next point. Each energy is then a single point with a search for lower electronic states, magnetic ones included. The values in HSE06-D3(BJ), rev-vdW-DF2, RPBE and ωB97M-V are such single points on r²SCAN+rVV10's structures, and not those methods' own minima or saddles. RPBE has no dispersion term, so can put a state that dispersion binds, as it does a large adsorbed molecule, far too high. VASP 6.6.1 repeated r²SCAN+rVV10's single points, with its own PAW datasets and a cutoff of 600 eV.", "search": "Each changed surface was searched with the potential PET-MAD-S 1.6, learned from r²SCAN without spin, with D3(BJ) added, in 144 to 480 relaxations from random starts, short hot dynamics, ligands placed anew and hops of anions. Only forms in which every ligand is whole and bonded to the reacting atom, and no other metal atom has moved by over 1.6 Å, were counted. Those counts include a deeper search, from new starts and with more moves of anions, for the surface with 2 acac on its Zn atom and 2 F fewer and the surface without its Zn atom and 2 F. The vacancy was also searched without the limit on moves, which gained 0.1 eV at most. Molecules' shapes and spins were searched with the learned potential OrbMol-v2. DFT relaxed the lowest one or few of each, and its own lowest is given. A lower form may exist.", "crystal": "The bulk crystal is ZnF₂ in the space group P4_2/mnm, relaxed in r²SCAN+rVV10, with a 5×5×7 mesh of k-points."}, "known_errors": ["This sort missed our check against the temperatures at which chlorosilanes and TiCl₄ begin to etch fluoride powders, which tests only an order. Over 17 cases, the energy of an atom's whole removal from one flat face in r²SCAN+rVV10 put 28 of 38 like pairs (74%) in the measured order, where the mark was 75% and chance gives 50%. Those cases rest on seven slabs, and no other ligand or sort of surface was tested.", "A search with twice the effort and another seed led DFT to a form of one of the changed surfaces over 0.1 eV lower in 11 of 46 repeated cases (by up to 1.33 eV). Those repeats were made without any deeper search. On halides, slabs with 1.5 to 2.1 times the atoms changed 12 cases' energies by 0.076 eV on average (2.1% of their mean size), and by at most 0.22. VASP, on the same structures and where it found the same total moments, changed 26 cases' energies by 0.035 eV on average (1.3% of their mean size), and by at most 0.18. A finer k-mesh changed 24 cases' energies by 0.007 eV on average (0.2% of their mean size), and by at most 0.08.", "With two or more ligands on the atom, one search alone can miss a far lower form. ", "Molecules and crystals passed our check of the changes between like cases, against measured or tabulated enthalpies, which include the vibrations that these energies lack. r²SCAN+rVV10's mean errors, with their shares of the enthalpies' mean size, were 0.17 eV (5%) for 19 sublimations of halides, 0.10 eV (9%) for 13 gaseous dimers and adducts, 0.31 eV (33%) for 9 gas reactions that each exchange two to four F for Cl (half of it from InF₃ alone) and 0.33 eV (35%) for 4 reactions that form gaseous acetylacetonates. In the first two groups its values mostly lie above the enthalpies. On r²SCAN+rVV10's structures the four shares were 4, 8, 50 and 52% in HSE06-D3(BJ); 11, 10, 39 and 46% in rev-vdW-DF2; 43, 42, 41 and 53% in RPBE; 4, 5, 35 and 24% in ωB97M-V.", "Energies are electronic ones, extrapolated to no smearing, with no zero-point, thermal or entropy terms and no spin–orbit coupling. They hold for this slab and coverage, and the slab's size wasn't varied for this case.", "These are differences between minima. No barrier was calculated, nor any decomposition of the ligands, and each gas is the one written molecule, though some would condense or form larger ones."], "values": [{"quantity": "energy to take up the last ligand from its acid", "definition": "[the surface with 1 acac on its Zn atom and 1 F fewer] + Hacac → [the surface with 2 acac on its Zn atom and 2 F fewer] + HF", "eV": {"r²SCAN+rVV10": -0.22, "HSE06-D3(BJ)": -0.14, "rev-vdW-DF2": -0.08, "RPBE": 1.06, "ωB97M-V": -0.29, "r²SCAN+rVV10 in VASP": -0.24}, "agreement": "The 4 methods with dispersion agree on the sign, and span 0.21 eV, or 95% of r²SCAN+rVV10's value. RPBE, without dispersion, has the opposite sign to r²SCAN+rVV10."}, {"quantity": "energy for the atom to leave with its ligands", "definition": "[the surface with 2 acac on its Zn atom and 2 F fewer] → [the surface without its Zn atom and 2 F] + Zn(acac)₂", "eV": {"r²SCAN+rVV10": 3.35, "HSE06-D3(BJ)": 3.01, "rev-vdW-DF2": 2.67, "RPBE": 0.18, "ωB97M-V": 3.25, "r²SCAN+rVV10 in VASP": 3.39}, "agreement": "The 4 methods with dispersion agree on the sign, and span 0.68 eV, or 20% of r²SCAN+rVV10's value. RPBE, without dispersion, has the same sign as r²SCAN+rVV10."}, {"quantity": "energy for the atom to leave as its plain halide", "definition": "[the starting surface] → [the surface without its Zn atom and 2 F] + ZnF₂", "eV": {"r²SCAN+rVV10": 3.72, "HSE06-D3(BJ)": 3.49, "rev-vdW-DF2": 2.99, "RPBE": 2.06, "ωB97M-V": 3.61, "r²SCAN+rVV10 in VASP": 3.72}, "agreement": "The 4 methods with dispersion agree on the sign, and span 0.73 eV, or 20% of r²SCAN+rVV10's value. RPBE, without dispersion, has the same sign as r²SCAN+rVV10."}, {"quantity": "energy of the whole removal from this site", "definition": "[the starting surface] + 2 Hacac → [the surface without its Zn atom and 2 F] + Zn(acac)₂ + 2 HF", "eV": {"r²SCAN+rVV10": 2.62, "HSE06-D3(BJ)": 2.39, "rev-vdW-DF2": 2.2, "RPBE": 1.53, "ωB97M-V": 2.44, "r²SCAN+rVV10 in VASP": 2.61}, "agreement": "The 4 methods with dispersion agree on the sign, and span 0.42 eV, or 16% of r²SCAN+rVV10's value. RPBE, without dispersion, has the same sign as r²SCAN+rVV10."}, {"quantity": "energy of the whole removal from the bulk crystal", "definition": "[one Zn atom's share of the bulk crystal] + 2 Hacac → Zn(acac)₂ + 2 HF", "eV": {"r²SCAN+rVV10": 1.75, "HSE06-D3(BJ)": 1.48, "rev-vdW-DF2": 1.38, "RPBE": 0.75, "ωB97M-V": 1.56}, "agreement": "The 4 methods with dispersion agree on the sign, and span 0.37 eV, or 21% of r²SCAN+rVV10's value. RPBE, without dispersion, has the same sign as r²SCAN+rVV10."}, {"quantity": "energy to take up the last ligand from another reagent", "definition": "[the surface with 1 acac on its Zn atom and 1 F fewer] + Sn(acac)₂ → [the surface with 2 acac on its Zn atom and 2 F fewer] + SnF(acac)", "eV": {"r²SCAN+rVV10": -0.45, "HSE06-D3(BJ)": -0.37, "rev-vdW-DF2": -0.35, "RPBE": 0.49, "ωB97M-V": -0.44, "r²SCAN+rVV10 in VASP": -0.47}, "agreement": "The 4 methods with dispersion agree on the sign, and span 0.10 eV, or 22% of r²SCAN+rVV10's value. RPBE, without dispersion, has the opposite sign to r²SCAN+rVV10."}, {"quantity": "energy of the whole removal from this site by that reagent", "definition": "[the starting surface] + 2 Sn(acac)₂ → [the surface without its Zn atom and 2 F] + Zn(acac)₂ + 2 SnF(acac)", "eV": {"r²SCAN+rVV10": 2.16, "HSE06-D3(BJ)": 1.93, "rev-vdW-DF2": 1.68, "RPBE": 0.4, "ωB97M-V": 2.15, "r²SCAN+rVV10 in VASP": 2.16}, "agreement": "The 4 methods with dispersion agree on the sign, and span 0.48 eV, or 22% of r²SCAN+rVV10's value. RPBE, without dispersion, has the same sign as r²SCAN+rVV10."}], "notes": ["In the search for the surface with 2 acac on its Zn atom and 2 F fewer, the learned potential met a form 0.38 eV below its own lowest, in which a ligand was no longer bonded to the reacting atom, and which DFT didn't calculate. That form was passed over, so the state may be metastable."], "states": {"about": "All of these are r²SCAN+rVV10's, unless a key names another method. An atom's number is its place in the cell, and a bonded neighbour is any atom within about 1.3 times the sum of the covalent radii. A slab's gap and edges are those of the whole thin slab at its k-points, surface states and underside included, so they aren't the material's own. Where a molecule has no bound empty level, its LUMO is a state of its box. The dipole is the whole cell's, and is positive where its positive end is on top. Numbers differ from state to state. Positions are those of the reacting atom, its ligands and their bonded neighbours, or of the atoms around a vacancy, with the vacuum along +z.", "each": [{"state": "the starting surface", "formula": "Zn₄₀F₈₀", "bonded_neighbours_Å": {"Zn30": "F107 1.92, F105 1.93, F61 2.00, F55 2.03, F82 2.12"}, "bonds_that_tie_it_to_the_surface_Å": {"Zn30": [1.92, 1.93, 2.0, 2.03, 2.12]}, "bader_charges_e": {"Zn30": 1.52}, "gap_eV": {"r²SCAN+rVV10": 3.96, "HSE06-D3(BJ)": 5.72}, "band_edges_from_the_vacuum_eV": {"r²SCAN+rVV10": {"highest_filled": -8.14, "lowest_empty": -4.18}, "HSE06-D3(BJ)": {"highest_filled": -9.4, "lowest_empty": -3.68}}, "dipole_e_Å": 0.01, "positions_Å": "Zn30 4.61 1.11 14.45; F55 6.53 1.00 13.81; F61 3.90 0.89 12.59; F82 4.63 3.14 13.81; F105 2.89 1.53 15.23; F107 4.75 -0.63 15.23"}, {"state": "the surface with 1 acac on its Zn atom and 1 F fewer", "formula": "Zn₄₀C₅H₇O₂F₇₉", "other_starts_relaxed_by_dft_lie_higher_by_eV": [0.0, 0.26, 0.26], "bonded_neighbours_Å": {"Zn30": "O120 1.95, O126 2.10, F104 2.01, F61 2.05, F106 2.11, F82 2.18"}, "bonds_that_tie_it_to_the_surface_Å": {"Zn30": [2.01, 2.05, 2.11, 2.18]}, "ligands'_bonds_to_metal_atoms_Å": ["acac: O120–Zn30 1.95, O126–Zn30 2.10, O126–Zn34 1.99"], "rise_from_its_starting_place_Å": 0.2, "bader_charges_e": {"Zn30": 1.5, "O120": -1.21, "O126": -1.23, "sum over the ligands": -0.62}, "gap_eV": {"r²SCAN+rVV10": 2.89, "HSE06-D3(BJ)": 3.86}, "dipole_e_Å": 0.65}, {"state": "the surface with 2 acac on its Zn atom and 2 F fewer", "formula": "Zn₄₀C₁₀H₁₄O₄F₇₈", "other_starts_relaxed_by_dft_lie_higher_by_eV": [0.02, 0.03, 0.07], "bonded_neighbours_Å": {"Zn30": "O119 1.95, O139 2.18, F55 2.00, F61 2.17, F82 2.29"}, "bonds_that_tie_it_to_the_surface_Å": {"Zn30": [2.0, 2.17, 2.29]}, "ligands'_bonds_to_metal_atoms_Å": ["acac: O119–Zn30 1.95, O125–Zn8 1.98, O125–Zn30 2.43", "acac: O133–Zn29 1.95, O133–Zn30 2.37, O139–Zn30 2.18, O139–Zn34 1.99"], "rise_from_its_starting_place_Å": 0.39, "bader_charges_e": {"Zn30": 1.5, "O119": -1.22, "O125": -1.24, "O133": -1.21, "O139": -1.22, "sum over the ligands": -1.29}, "gap_eV": {"r²SCAN+rVV10": 2.74, "HSE06-D3(BJ)": 3.68}, "band_edges_from_the_vacuum_eV": {"r²SCAN+rVV10": {"highest_filled": -5.49, "lowest_empty": -2.75}, "HSE06-D3(BJ)": {"highest_filled": -5.93, "lowest_empty": -2.25}}, "dipole_e_Å": 1.01, "positions_Å": "Zn8 8.19 0.08 14.60; Zn29 1.34 2.54 14.35; Zn30 4.82 1.13 14.83; Zn34 4.32 -2.41 14.41; F55 6.43 1.05 13.65; F61 3.81 0.90 12.93; F82 4.55 3.20 13.89; O119 4.98 2.15 16.48; C120 5.29 1.82 17.66; C121 4.80 2.76 18.73; C122 6.05 0.70 18.05; C123 6.77 -0.11 17.17; C124 7.67 -1.19 17.70; O125 6.71 0.03 15.91; H126 5.32 3.71 18.60; H127 4.98 2.39 19.74; H128 3.74 2.96 18.58; H129 6.17 0.52 19.11; H130 7.71 -1.21 18.79; H131 8.67 -1.07 17.29; H132 7.29 -2.15 17.33; O133 2.55 1.45 15.43; C134 2.05 1.02 16.52; C135 0.83 1.71 17.05; C136 2.53 -0.12 17.18; C137 3.44 -1.02 16.63; C138 3.55 -2.39 17.23; O139 4.12 -0.80 15.56; H140 -0.02 1.49 16.39; H141 1.00 2.79 17.04; H142 0.56 1.39 18.05; H143 2.04 -0.41 18.10; H144 2.93 -3.08 16.65; H145 3.18 -2.41 18.26; H146 4.59 -2.74 17.19"}, {"state": "Hacac", "formula": "C₅H₈O₂", "bonded_neighbours_Å": {"H1": "O8 1.03"}, "bader_charges_e": {"H1": 0.65, "O8": -1.2}}, {"state": "HF", "formula": "HF", "bonded_neighbours_Å": {"H1": "F2 0.92"}, "bader_charges_e": {"H1": 0.72, "F2": -0.72}}, {"state": "the surface without its Zn atom and 2 F", "formula": "Zn₃₉F₇₈", "other_starts_relaxed_by_dft_lie_higher_by_eV": [0.2, 0.35], "bonded_neighbours_Å": {"F60": "Zn31 1.90, Zn28 1.94", "F81": "Zn22 1.90, Zn28 1.96", "F54": "Zn8 1.91, Zn6 2.00", "F104": "Zn33 1.97, Zn39 2.03, Zn31 2.29", "Zn31": "F60 1.90, F95 2.02, F59 2.02, F96 2.03, F94 2.06, F104 2.29", "Zn33": "F105 1.86, F97 1.90, F96 1.95, F104 1.97", "Zn29": "F102 1.90, F90 1.92, F89 1.98, F88 2.08, F99 2.19", "Zn39": "F106 1.91, F103 1.95, F67 1.98, F104 2.03, F90 2.12"}, "gap_eV": {"r²SCAN+rVV10": 3.9, "HSE06-D3(BJ)": 5.65}, "dipole_e_Å": 0.29, "positions_Å": "Zn29 0.64 2.45 14.36; Zn31 3.29 -0.78 11.95; Zn33 4.22 -2.62 14.30; Zn39 0.67 -1.41 14.46; F54 7.04 1.15 13.98; F60 3.85 0.88 12.68; F81 4.53 3.41 13.82; F104 2.66 -1.46 14.05"}, {"state": "Zn(acac)₂", "formula": "ZnC₁₀H₁₄O₄", "bonded_neighbours_Å": {"Zn1": "O16 1.93, O8 1.93, O22 1.93, O2 1.93"}, "bader_charges_e": {"Zn1": 1.39, "O2": -1.23, "O8": -1.23, "O16": -1.23, "O22": -1.23}, "homo_lumo_gap_eV": {"r²SCAN+rVV10": 3.7, "HSE06-D3(BJ)": 4.59}, "positions_Å": "Zn1 9.70 10.37 11.34; O2 8.14 11.07 12.24; C3 8.20 11.60 13.40; C4 6.89 12.09 13.95; C5 9.37 11.75 14.17; C6 10.66 11.35 13.80; C7 11.80 11.60 14.76; O8 10.99 10.79 12.71; H9 6.99 12.54 14.93; H10 6.20 11.25 13.99; H11 6.47 12.81 13.25; H12 9.25 12.23 15.13; H13 11.48 12.09 15.67; H14 12.55 12.22 14.26; H15 12.27 10.65 15.00; O16 9.61 8.52 10.81; C17 9.77 8.15 9.61; C18 9.66 6.67 9.37; C19 10.02 8.99 8.52; C20 10.15 10.39 8.56; C21 10.43 11.14 7.29; O22 10.05 11.12 9.60; H23 9.80 6.39 8.33; H24 8.68 6.33 9.71; H25 10.41 6.16 9.99; H26 10.13 8.52 7.55; H27 11.36 11.70 7.40; H28 9.64 11.87 7.12; H29 10.50 10.48 6.42"}, {"state": "ZnF₂", "formula": "ZnF₂", "bonded_neighbours_Å": {"Zn1": "F3 1.71, F2 1.71"}, "bader_charges_e": {"Zn1": 1.36, "F3": -0.68}}, {"state": "Sn(acac)₂", "formula": "SnC₁₀H₁₄O₄", "bonded_neighbours_Å": {"Sn1": "O8 2.15, O22 2.15, O2 2.26, O16 2.26"}, "bader_charges_e": {"Sn1": 1.45, "O22": -1.25}}, {"state": "SnF(acac)", "formula": "SnC₅H₇O₂F", "bonded_neighbours_Å": {"Sn1": "F2 1.96, O9 2.13, O3 2.13"}, "bader_charges_e": {"Sn1": 1.44, "F2": -0.76, "O9": -1.25}}]}, "run_times": ["r²SCAN+rVV10 relaxation in our DFT code, with the learned potential PET-MAD choosing the steps, 15 runs (117 to 146 atoms): 41 to 335 s each on 16 vCPUs (AMD EPYC, Intel Xeon).", "r²SCAN+rVV10 single point in our DFT code, with a search for lower electronic states, 15 runs (117 to 146 atoms): 66 to 272 s each on 16 vCPUs (AMD EPYC, AMD EPYC 9755, Intel Xeon).", "search for low forms with the learned potential PET-MAD and D3(BJ), 8 runs (117 to 146 atoms): 1,303 to 4,807 s each on 16 vCPUs (AMD EPYC, Intel Xeon).", "rev-vdW-DF2 single point in our DFT code, with a search for lower electronic states, 5 runs (117 to 146 atoms): 72 to 154 s each on 16 vCPUs (AMD EPYC 9755, Intel Xeon, Intel Xeon 6975P-C).", "RPBE single point in our DFT code, with a search for lower electronic states, 5 runs (117 to 146 atoms): 30 to 170 s each on 16 vCPUs (AMD EPYC, Intel Xeon, Intel Xeon Platinum 8488C).", "HSE06-D3(BJ) single point in our DFT code, with a search for lower electronic states, 5 runs (117 to 146 atoms): 14 to 22 s each on one H100.", "ωB97M-V single point in our DFT code, with a search for lower electronic states, 5 runs (117 to 146 atoms): 27 to 40 s each on one H100.", "search for a molecule's low forms with the learned potential OrbMol-v2, 6 runs (2 to 29 atoms): 10 to 932 s each on 8 vCPUs (AMD EPYC).", "r²SCAN+rVV10 relaxation of a molecule in our DFT code, with the learned potential OrbMol-v2 choosing the steps, 6 runs (2 to 29 atoms): 12 to 823 s each on 16 vCPUs (AMD EPYC).", "r²SCAN+rVV10 single point of a molecule in our DFT code, with a search for lower electronic states, 4 runs (2 to 16 atoms): 30 to 53 s each on 8 vCPUs (AMD EPYC).", "rev-vdW-DF2 single point of a molecule in our DFT code, with a search for lower electronic states, 4 runs (2 to 16 atoms): 16 to 34 s each on 8 vCPUs (AMD EPYC).", "RPBE single point of a molecule in our DFT code, with a search for lower electronic states, 4 runs (2 to 16 atoms): 9 to 20 s each on 8 vCPUs (AMD EPYC).", "HSE06-D3(BJ) single point of a molecule in our DFT code, with a search for lower electronic states, 4 runs (15 to 29 atoms): 13 to 19 s each on one H200.", "ωB97M-V single point of a molecule in our DFT code, with a search for lower electronic states, 4 runs (15 to 29 atoms): 21 to 29 s each on one H200.", "HSE06-D3(BJ) single point of a molecule in our DFT code, with a search for lower electronic states, 2 runs (2 to 3 atoms): 19 to 22 s each on 8 vCPUs (AMD EPYC).", "ωB97M-V single point of a molecule in our DFT code, with a search for lower electronic states, 2 runs (2 to 3 atoms): 60 to 66 s each on 8 vCPUs (AMD EPYC).", "r²SCAN+rVV10 single point of a molecule in our DFT code, with a search for lower electronic states, 2 runs (29 atoms): 42 to 47 s each on 16 vCPUs (AMD EPYC).", "rev-vdW-DF2 single point of a molecule in our DFT code, with a search for lower electronic states, 2 runs (29 atoms): 32 to 34 s each on 16 vCPUs (AMD EPYC).", "RPBE single point of a molecule in our DFT code, with a search for lower electronic states, 2 runs (29 atoms): 17 s each on 16 vCPUs (AMD EPYC).", "r²SCAN+rVV10 single point of the bulk crystal in our DFT code, with a search for lower electronic states (6 atoms): 3 s on 16 vCPUs (AMD EPYC).", "rev-vdW-DF2 single point of the bulk crystal in our DFT code, with a search for lower electronic states (6 atoms): 4 s on 16 vCPUs (AMD EPYC).", "RPBE single point of the bulk crystal in our DFT code, with a search for lower electronic states (6 atoms): 3 s on 16 vCPUs (AMD EPYC).", "HSE06-D3(BJ) single point of the bulk crystal in our DFT code, with a search for lower electronic states (6 atoms): 47 s on 16 vCPUs (AMD EPYC).", "ωB97M-V single point of the bulk crystal in our DFT code, with a search for lower electronic states (6 atoms): 15 s on one H200."]}